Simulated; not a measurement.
{"formula": "Sb2Se3", "space_group": "Pnma", "property": "surface energy and band edges", "of": {"face": "(1 0 0)", "termination": "Se, with Sb at 0.24 Å beneath it as cut"}, "method": {"name": "r²SCAN+rVV10 on a slab, with HSE06 for the band edges that are marked so", "program": "dft", "known_error": "In our tests on ten faces, ionisation energies were on average 0.4 eV off in HSE06 and 0.8 in r²SCAN, and up to 1.1 and 1.7 too low (MgO), and seven faces' affinities 0.3 and 0.4 eV off on average, and up to 0.9 and 1.2; the surface energy is untested."}, "notes": ["Layers, chains or molecules can stay where the learned potential left them, with forces under the limit, so the outer atoms' moves are unsure.", "The cut breaks no bond between nearest neighbours.", "The slab is bare and stoichiometric. A learned potential (PET-OMat) chose its cut and starting positions, from which r²SCAN+rVV10 relaxed it, with its middle held. A reconstruction may have been missed.", "The values leave out spin–orbit coupling.", "The remaining notes are on the crystal's structure and ground state.", "A crystal with this formula and space group has been made, but this one began from another, predicted structure, and needn't have the same arrangement of atoms.", "Without spin–orbit coupling, a narrow gap in r²SCAN+rVV10 of a compound of Sb, Te, Hg or Tl can be too wide as well as too narrow."], "caution": "The crystal's structure or ground state is in some doubt; see the notes after the results.", "structure": {"cell": {"a": 12.557, "b": 3.818, "c": 12.446}, "sites": [["Sb", "4c", 0.0339, 0.25, 0.2383], ["Sb", "4c", 0.2453, 0.25, 0.442], ["Se", "4c", 0.1109, 0.25, 0.961], ["Se", "4c", 0.2403, 0.25, 0.2336], ["Se", "4c", 0.485, 0.25, 0.8837]], "relaxed_in": "r²SCAN+rVV10", "starting_structure": "a calculated one from the Alexandria database", "slab": {"atoms": 40, "thickness_A": 25.1, "surface_cell": {"a": 3.82, "b": 12.45, "gamma": 90.0}}}, "values": {"surface_energy_J_per_m2": 0.21, "ionisation_energy_eV": 5.05, "electron_affinity_eV": 4.44, "ionisation_energy_hse06_eV": 5.19, "electron_affinity_hse06_eV": 4.3, "gap_at_face_eV": 0.61, "tensile_surface_stress_averaged_over_directions_N_per_m": 0.4, "outer_atoms_move_out_from_slab_middle_A": {"Se": 0.09}}, "measured": ["Measured on Sb2Se3 (Pnma): electron affinity 4.15 eV.", "Measured: ionisation energy 5.13 eV (orthorhombic, Pbnm setting, (100) face, XPS valence band edge and secondary electron cut-off)."], "ground_state": {"method": "r²SCAN+rVV10", "program": "dft", "energy_above_hull_meV_per_atom": 67, "magnetic_order": "none"}, "notes_on_the_results": {"notes": ["The remaining notes are on the crystal's structure and ground state.", "The crystal lies 67 meV per atom above another structure of this formula, a measured one (COD 1537807) in space group Pnma too but with its atoms arranged differently."]}, "run_times": {"this_property": ["The learned potential PET-OMat, first guess at the structure, which DFT may not use (20 atoms): 12 s on 4 vCPUs (AMD EPYC).", "The learned potential PET-OMat, screening and relaxations of candidate slabs, 3 runs (at most 128 atoms): from 55 s (1 face) to 9.5 min (13 faces) on 16 vCPUs (AMD EPYC), summing to 12 min.", "r²SCAN+rVV10 relaxation in a fixed cell, 6 runs (12 k-points, cell with vacuum): from 18 s (20 atoms, 5 steps) to 76 s (60 atoms, 7 steps) on 16 vCPUs, summing to 4.0 min.", "r²SCAN+rVV10 single point, 10 runs: from 10 s (20 atoms, 72 k-points) to 75 s (60 atoms, 16 k-points, cell with vacuum) on 16 vCPUs, summing to 3.8 min.", "r²SCAN+rVV10 single point, 2 runs (20 atoms, 10 k-points, cell with vacuum): 18 to 25 s each on 4 vCPUs (AMD EPYC).", "r²SCAN+rVV10 single point with band energies, 3 runs (bands at 21 k-points, cell with vacuum): from 44 s (40 atoms, 24 k-points) to 1.9 min (60 atoms, 16 k-points) on 16 vCPUs (AMD EPYC), summing to 3.4 min.", "r²SCAN+rVV10 single point with band energies (20 atoms, 32 k-points, bands at 1 k-point): 19 s on 4 vCPUs (AMD EPYC).", "HSE06 single point with band energies (20 atoms, 32 k-points, bands at 1 k-point): 41 s on 32 vCPUs (AMD EPYC).", "HSE06 single point, 3 runs (cell with vacuum): from 49 s (20 atoms, 10 k-points) to 2.3 min (40 atoms, 5 k-points) on 16 vCPUs (AMD EPYC), summing to 4.0 min.", "Together these used 7.7 vCPU-hours.", "These runs were for 3 cuts of its faces together."]}}